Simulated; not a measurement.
{"title": "Cl₂ breaking the Si–O back bond of (*O)₃SiF, on α-cristobalite SiO₂(101) with 4.9 F per nm²", "sort": "cleavage of a back bond", "process": "chemical etching, by neutral molecules or atoms in a vacuum, with no ions, light or solvent", "equation": "(*O)₃SiF + Cl₂(g) → (*O)₂SiClF + *OCl", "notation": "A star marks an atom that is bound to the rest of the solid, a dot a dangling bond, and (g) one molecule or atom in the gas.", "surface": "α-cristobalite SiO₂(101) with 4.9 F per nm².", "molecules": ["Cl₂, chlorine"], "series": [{"series": "A molecule breaks one of a surface atom's bonds (the proton's relay: none; the surface: α-cristobalite SiO₂(101) with 4.9 F per nm²; the site: 1; the bond: to *O (a back bond); the atom's end groups: F; the atom's bonds to the solid: 3)", "what_changes": "the etchant", "here": "Cl₂"}, {"series": "A molecule breaks one of a surface atom's bonds (the etchant: Cl₂; the proton's relay: none; the atom's end groups: F; the atom's bonds to the solid: 3; the kind of bond: one to the solid)", "what_changes": "the surface and its site", "here": "α-cristobalite SiO₂(101) with 4.9 F per nm²; site 1; (*O)₃SiF; bond to *O (a back bond)"}, {"series": "A molecule breaks one of a surface atom's bonds (the etchant: Cl₂; the proton's relay: none; the surface: α-cristobalite SiO₂(101) with 4.9 F per nm²; the site: 1; the atom's end groups at first: F; the kind of bond: one to the solid; the earlier steps' gas: HF)", "what_changes": "the number of earlier steps on that atom", "here": "0, (*O)₃SiF, bond to *O (a back bond)"}], "method": {"slab": "The slab was cut from the bulk crystal, with two sheets of tetrahedra. Its lowest layers are held at the bulk's places, and their cut bonds are capped with H. Its top was annealed with the learned potential PET-MAD-S 1.6, and r²SCAN+rVV10 then chose among several forms. For this record DFT relaxed all but the 40 held atoms of the slab's 104 (Si₃₂H₈O₅₆F₈), in a periodic cell of 12.86 by 12.86 Å at 99° (1.63 nm²) that is 22.5 Å high. The cell's sides and the held atoms' places were set beforehand, with our DFT code, another plane-wave PAW code.", "dft": "Plane-wave PAW DFT in VASP 6.6.1, with a cutoff of 500 eV, the Γ point alone, Gaussian smearing of 0.01 eV and a dipole correction. Each gas is one molecule in a box, at the same cutoff. The PAW datasets are VASP's Cl_h, F_GW_new, H_GW, O_GW_new and Si, whose projectors are applied in real space on slabs. Structures were converged on r²SCAN+rVV10's own forces, to 0.03 eV/Å unless a doubt says otherwise, by our optimiser, in which a learned potential only chooses the next point. Each energy is then a single point from a fresh start, with its total moment held at a whole number. Where a closed shell on a slab had orbitals that polarise easily, or a narrow gap, a start with opposed moments was tried too, and a triplet if that won, if the gap was narrow or, in r²SCAN+rVV10, if one atom had filled and empty levels close together. A molecule with a small gap was tried at other total moments. Other methods began from r²SCAN+rVV10's moments, and on a slab kept an open shell's total. The lowest state is given, and that search can miss a lower one. The values in HSE06-D3(BJ), rev-vdW-DF2 and RPBE are such single points on r²SCAN+rVV10's structures, and not those methods' own minima or saddles. RPBE has no dispersion term, so can put a state that dispersion binds, as it does a large adsorbed molecule, far too high. Short launches in RPBE start each run, seed its spins, and print the charges of r²SCAN+rVV10's orbitals, which they then hold still. Their energies and forces, of which VASP can warn, aren't used. HSE06's exact exchange is on VASP's coarser grid (PRECFOCK = Fast), which by an estimate puts about 1% of such cases off by 0.02 to 0.05 eV, or over 10% of a small value.", "search": "Paths were searched with the potential PET-MAD (PET-MAD-S 1.6, learned from r²SCAN without spin), with D3(BJ) added. From 3 choices of reacting atoms it relaxed 112 poses with the bonds half made, tried to climb from 16 of them to saddles, and drove the bonds from 10 other starts, and found 10 paths, repeats included. 2 of the lowest paths were then tried in DFT. The record gives one that runs downhill from the gas if there is one, and otherwise the lowest, preferring those without side reactions. Each saddle has a negative curvature in DFT, and was followed down on both sides. A lower path, or another reaction altogether, may exist. Any barrier between the gas and the path's start wasn't searched for in DFT. Beside those counts, a second search from 40 new starts, with another learned potential, offered DFT no further path. Paths that begin after some other reaction were refused. The lowest product was also sought by a second search, from new starts.", "clusters": "A value “on a cluster” is the slab's in HSE06-D3(BJ), plus the named method's less HSE06-D3(BJ)'s on H5Cl2FO3Si2, which is cut from each structure around the reacting atoms, with H on its 5 cut bonds. A gas is its own cluster. Those runs are PySCF's, all-electron and scalar-relativistic (X2C), with density fitting and no counterpoise correction. The functionals are in x2c-TZVPPall with added diffuse functions, and the VV10 and rVV10 terms are evaluated on densities that were converged without them. CCSD(T) is on restricted Hartree–Fock orbitals in x2c-TZVPPall, with a frozen core, and without the empty natural orbitals that MP2 and HSE06 hardly fill. MP2 adds those orbitals and the step to x2c-QZVPPall with diffuse functions, without extrapolating. Whatever the cluster leaves out, such as most of a molecule's binding by dispersion, stays the hybrid's. As a test of the cut, the change from r²SCAN+rVV10 to HSE06-D3(BJ) in the reaction energy differs by 0.07 eV between cluster and slab, or 4% of that value. In six steps of deposition, ωB97M-V's values on a cluster lay a mean 0.07 eV (6%) from its values on the whole slab in our DFT code, mostly binding more, and 0.19 eV (25%) for one adsorption.", "zero_point_terms": "They are harmonic, from the vibrations of 8 atoms at and around the reacting bonds, with all the others held. DFT's are from central differences of 0.03 Å, which soften the turning of an X–H, so that a free H₂'s or HF's reads up to about 200i cm⁻¹. "}, "known_errors": ["Where 17 saddles from the same search were set against experiments, mostly for small molecules on silicon and metals, r²SCAN+rVV10's energy from the gas was off by 0.38 eV on average (70% of their mean size), and too low in 16. Against seven measured activation energies of eliminations from silanes, halodisilanes and germanes in the gas, r²SCAN+rVV10 with zero-point terms was off by 0.18 eV on average (8%), and missed our mark on the changes between like reactions (0.28 eV off, or about 100% of their mean size). On those molecules ωB97M-V (7%) and CCSD(T) (5%) met our marks. The highest step of one atom's removal didn't predict the measured activation energies of eight whole etches of Si and SiO₂, and missed our mark. Three of those, all by halogens or their atoms, had a stage for which no path to a stable product was found, and the other five were off by 0.8 eV on average (about 80%). These checks, and any counts of repeated searches, are from calculations in our DFT code, another code. The quickest 26 of 28 steps that were searched afresh in both codes had the same sort of outcome, though in one a search found only a part of the path. Their r²SCAN+rVV10 barriers and other energies differed by a mean 0.018 eV (under 2%), and by at most 0.05 eV but for two reaction energies (0.13 and 0.28 eV), whose searches probably found different products. The other 2 weren't compared.", "In a random 44 steps with a whole barrier, a harder search from another seed moved that by a mean 0.04 eV (3%), and lowered no highest saddle by over 0.05 eV, but in two it found only a barrier 0.3 or 0.5 eV (5 or 48%) higher. Of eight with a partial or stray path, it lowered one by 1.05 eV (75% of those barriers' mean). Of 11 with no barrier, it gave a saddle in one. ", "Energies are electronic ones, extrapolated to no smearing, with no zero-point, thermal or entropy terms and no spin–orbit coupling. They hold for this slab and coverage, and the slab's size wasn't varied for this case."], "doubts": ["In this step both of the molecule's halves form new bonds. A step in which one atom is taken and the rest escapes as a radical wasn't searched, and may be easier.", "Some of these results are doubtful; see the notes after them."], "reacting_bonds": {"mechanism_searched": "The reacting Si atom gains Cl, and the O atom from which it parts gains Cl.", "site_and_mechanism": "directly", "bonds_to_form": ["Si81–Cl105", "O85–Cl106"], "bonds_to_break": ["Cl105–Cl106", "Si81–O85"]}, "outcome": "One saddle was found on the path.", "values": [{"quantity": "barrier", "definition": "The energy of the saddle less that of the path's start.", "eV": null, "withheld_because": ["The single point of the saddle, whose energy is the one used, lies 0.41 eV below the run that made its structure, so the two are probably in different electronic states."]}, {"quantity": "saddle's energy from the gas", "definition": "The energy of the saddle less that of the reactants apart. It's negative where the saddle lies below the gas's level.", "eV": null, "withheld_because": ["The single point of the saddle, whose energy is the one used, lies 0.41 eV below the run that made its structure, so the two are probably in different electronic states."]}, {"quantity": "reverse barrier", "definition": "The energy of the saddle less that of the path's end.", "eV": null, "withheld_because": ["The single point of the saddle, whose energy is the one used, lies 0.41 eV below the run that made its structure, so the two are probably in different electronic states."]}, {"quantity": "largest rise", "definition": "Each method's own largest rise from one state to a later one, between the reactants and the products, among the states that it calculated. In r²SCAN+rVV10 it's from the path's start to the saddle.", "eV": null, "withheld_because": ["The single point of the saddle, whose energy is the one used, lies 0.41 eV below the run that made its structure, so the two are probably in different electronic states."]}, {"quantity": "adsorption energy", "definition": "The energy of the path's start less that of the reactants apart. It's negative where the gas binds, before it reacts. Only places near the reacting sites were searched.", "eV": {"r²SCAN+rVV10": -0.28, "CCSD(T) on a cluster": -0.24, "HSE06-D3(BJ)": -0.25, "rev-vdW-DF2": -0.23, "RPBE": 0.19, "ωB97M-V on a cluster": -0.25}, "agreement": "The slab's 3 methods with dispersion agree on the sign, and span 0.05 eV, or 18% of r²SCAN+rVV10's value. RPBE, without dispersion, has the opposite sign to r²SCAN+rVV10.", "zero_point_term_to_add_eV": {"r²SCAN+rVV10": 0.01}}, {"quantity": "reaction energy", "definition": "The energy of the path's end less that of the reactants apart. It's negative where the step releases energy. The product is the minimum in which this path ends, and may not be the lowest.", "eV": {"r²SCAN+rVV10": 1.86, "CCSD(T) on a cluster": 2.06, "HSE06-D3(BJ)": 1.98, "rev-vdW-DF2": 1.96, "RPBE": 2.91, "ωB97M-V on a cluster": 1.97}, "agreement": "The slab's 3 methods with dispersion agree on the sign, and span 0.12 eV, or 6% of r²SCAN+rVV10's value. RPBE, without dispersion, has the same sign as r²SCAN+rVV10.", "zero_point_term_to_add_eV": {"r²SCAN+rVV10": 0.02}}, {"quantity": "reaction energy to the lowest product found", "definition": "The same equation's energy, to the lowest product of a separate search over sites and conformers, which a learned potential proposed and DFT relaxed. No path to that product was calculated. This case's series take this value. Its route or site: directly. In it O57 is bonded to Si53 and Cl106; Si81 is bonded to F101, O78, O85 and Cl105; Cl105 is bonded to Si81; Cl106 is bonded to O57 and Si53.", "eV": {"r²SCAN+rVV10": 1.52, "HSE06-D3(BJ)": 1.71, "rev-vdW-DF2": 1.58, "RPBE": 2.43}, "agreement": "The slab's 3 methods with dispersion agree on the sign, and span 0.19 eV, or 12% of r²SCAN+rVV10's value. RPBE, without dispersion, has the same sign as r²SCAN+rVV10."}], "notes": ["No rate is given, since the barrier or the vibrations that were calculated don't support one.", "CCSD(T) on a cluster gave no energy for the saddle. A closed shell or a doublet on the cluster can't stand for the slab's spin.", "ωB97M-V on a cluster gave no energy for the saddle. A closed shell or a doublet on the cluster can't stand for the slab's spin."], "states": {"about": "All of these are r²SCAN+rVV10's, unless a key names another method. An atom's number is its place in the cell, and a bonded neighbour is any atom within about 1.3 times the sum of the covalent radii, which at a saddle can be a mere contact. Energies count from the surface before the step, with any arriving gas far away. An imaginary wavenumber is from DFT's curvature along a direction that the optimiser's model gave, so its size is roughly a lower limit. An atom's moment is that within its Voronoi cell. A slab's gap and edges are those of the whole thin slab at its k-points, surface states and underside included, so they aren't the material's own. Where a molecule has no bound empty level, its LUMO is a state of its box. The dipole is the whole cell's, and is positive where its positive end is on top. Bader's charges are from VASP's smooth valence density, in basins that critic2 found, and in tests lay up to 0.23 e from those of our DFT code (about 6% of Si's, and 10% of H's). ", "in_order": [{"state": "the surface before the step", "is": "a minimum", "lengths_Å": {"Si81–O85": 1.61}, "bonded_neighbours_Å": {"Si81": "F101 1.57, O85 1.61, O78 1.61, O57 1.62", "O85": "Si81 1.61, Si61 1.61"}, "bader_charges_e": {"Si81": 3.26, "O85": -1.61}, "gap_eV": {"r²SCAN+rVV10": 7.07, "HSE06-D3(BJ)": 8.23}, "band_edges_from_the_vacuum_eV": {"r²SCAN+rVV10": {"highest_filled": -9.39, "lowest_empty": -2.33}, "HSE06-D3(BJ)": {"highest_filled": -10.3, "lowest_empty": -2.07}}, "dipole_e_Å": -1.08, "angles_deg": {"Si81–O85–Si61": 140}}, {"state": "the arriving gas", "is": "a molecule of Cl₂", "lengths_Å": {"Cl105–Cl106": 1.99}, "bonded_neighbours_Å": {"Cl105": "Cl106 1.99", "Cl106": "Cl105 1.99"}, "bader_charges_e": {"Cl105": 0.0, "Cl106": 0.0}, "homo_lumo_gap_eV": {"r²SCAN+rVV10": 3.5, "HSE06-D3(BJ)": 4.8}}, {"state": "the path's start", "is": "a minimum", "energy_eV": -0.28, "lengths_Å": {"Si81–Cl105": 3.68, "O85–Cl106": 3.45, "Cl105–Cl106": 1.99, "Si81–O85": 1.61}, "bonded_neighbours_Å": {"Si81": "F101 1.57, O85 1.61, O78 1.61, O57 1.62", "O85": "Si81 1.61, Si61 1.61", "Cl105": "Cl106 1.99", "Cl106": "Cl105 1.99"}, "bader_charges_e": {"Si81": 3.26, "O85": -1.62, "Cl105": 0.0, "Cl106": 0.01, "sum over the atoms from the gas": 0.01}, "gap_eV": {"r²SCAN+rVV10": 3.5, "HSE06-D3(BJ)": 4.82}, "dipole_e_Å": -1.04}, {"state": "the saddle", "is": "a saddle", "lengths_Å": {"Si81–Cl105": 2.41, "O85–Cl106": 2.06, "Cl105–Cl106": 2.76, "Si81–O85": 1.74}, "angles_deg": {"Cl106–Cl105–Si81": 75, "O85–Si81–Cl105": 81, "Cl105–Cl106–O85": 67, "Si81–O85–Cl106": 112}, "imaginary_wavenumber_per_cm": 282, "bonded_neighbours_Å": {"Si81": "F101 1.58, O78 1.61, O57 1.67, O85 1.74, Cl105 2.41", "O85": "Si61 1.68, Si81 1.74, Cl106 2.06", "Cl105": "Si81 2.41", "Cl106": "O85 2.06"}, "bader_charges_e": {"Si81": 3.23, "O85": -1.39, "Cl105": -0.29, "Cl106": 0.07, "sum over the atoms from the gas": -0.22}, "moments_muB": {"cell": 2.0, "Cl106": 1.04, "Cl105": 0.58, "O85": 0.32}, "gap_eV": {"r²SCAN+rVV10": 0.78, "HSE06-D3(BJ)": 1.85}, "dipole_e_Å": -1.03}, {"state": "the path's end", "is": "a minimum", "energy_eV": 1.86, "lengths_Å": {"Si81–Cl105": 2.0, "O85–Cl106": 1.69, "Cl105–Cl106": 3.11, "Si81–O85": 2.9}, "bonded_neighbours_Å": {"Si81": "F101 1.58, O57 1.60, O78 1.62, Cl105 2.00", "O85": "Si61 1.66, Cl106 1.69", "Cl105": "Si81 2.00", "Cl106": "O85 1.69"}, "bader_charges_e": {"Si81": 3.19, "O85": -1.06, "Cl105": -0.73, "Cl106": 0.25, "sum over the atoms from the gas": -0.48}, "gap_eV": {"r²SCAN+rVV10": 4.06, "HSE06-D3(BJ)": 5.55}, "dipole_e_Å": -0.95}]}, "structures": {"about": "Positions in Å of the reacting groups and the atoms that hold them, with the vacuum along +z. The minima and saddles are r²SCAN+rVV10's. The slab is periodic in its plane, so two bonded atoms may be printed a cell apart.", "the path's start": "O57 5.33 10.99 11.76; Si61 7.46 13.95 11.82; O78 3.89 13.07 12.38; Si81 5.18 12.22 12.81; O85 6.50 13.14 12.82; F101 4.97 11.65 14.25; Cl105 4.80 15.14 15.02; Cl106 6.58 14.81 15.84", "the saddle": "O57 5.43 11.19 11.70; Si61 7.59 13.94 11.75; O78 3.89 13.03 12.36; Si81 5.17 12.25 12.97; O85 6.76 12.93 12.80; F101 5.03 11.21 14.14; Cl105 5.04 13.96 14.66; Cl106 7.69 13.18 14.62", "the path's end": "O57 5.47 10.82 12.01; Si61 7.81 13.93 11.66; O78 3.99 12.90 12.38; Si81 4.65 11.63 13.13; O85 7.29 12.71 12.66; F101 3.50 10.65 13.61; Cl105 5.45 12.16 14.89; Cl106 8.39 12.43 13.92"}, "notes_on_the_results": {"doubts": ["Another proposed path, which might be lower, came to nothing in DFT. A self-consistent calculation didn't converge.", "The total spin changes between the path's start and the saddle. The crossing between the spin states wasn't calculated, and may lie higher or slow the step.", "The total spin changes between the saddle and the path's end. The crossing between the spin states wasn't calculated, and may lie higher or slow the step."]}, "run_times": ["search for the lowest product with the learned potential PET-MAD and D3(BJ), 2 runs (106 atoms): 242 to 369 s each on 16 vCPUs (AMD EPYC, Intel Xeon).", "search for the step's paths with the learned potential PET-MAD and D3(BJ) (106 atoms): 1,108 s on 16 vCPUs (Intel Xeon).", "starts for a second search with the learned potential PET-MAD and D3(BJ) (106 atoms): 673 s on 8 vCPUs (AMD EPYC).", "searches for saddles and their ends with a learned potential, and not DFT (106 atoms): 168 s on one shared H100.", "first guesses at the step's saddles with the learned potential PET-MAD and D3(BJ) (106 atoms): 269 s on 16 vCPUs (Intel Xeon).", "relaxations with a learned potential, and not DFT (106 atoms): 43 s on one shared H100.", "checks of the proposed structures with the learned potential PET-MAD and D3(BJ) (106 atoms): 15 s on 8 vCPUs (AMD EPYC).", "single points of a molecule or a capped cluster in HSE06-D3(BJ), ωB97M-V, r²SCAN+rVV10, in a triple-zeta basis, in PySCF, 4 runs (2 to 13 atoms): 11 to 87 s each on 8 vCPUs (AMD EPYC, Intel Xeon).", "CCSD(T) of a molecule or a capped cluster in a triple-zeta basis, with MP2 in a quadruple-zeta one, in PySCF, 2 runs (2 to 11 atoms): 8 to 99 s each on 8 vCPUs (AMD EPYC, Intel Xeon).", "CCSD(T) of a molecule or a capped cluster in a triple-zeta basis, with MP2 in a quadruple-zeta one, in PySCF, 2 runs (13 atoms): 274 to 371 s each on 16 vCPUs (AMD EPYC)."]}